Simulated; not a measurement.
{"formula": "Cs2DyTmSe4", "space_group": "P2/m", "property": "refractive index and optical absorption", "method": {"name": "r²SCAN+rVV10 by independent particles, moved to HSE06's gap, without excitons, local fields, phonons or spin–orbit coupling", "program": "our DFT code", "known_error": "We have no test with 4f electrons held in the core, and in our tests on 54 other crystals with direct gaps over 1.2 eV, it missed the refractive index measured below the gap by 3% on average."}, "notes": ["The 4f electrons of Dy and Tm are held in the core, so every transition from or to them is missing, and the real crystal can absorb light below these onsets.", "The onsets share the error of HSE06's gap. In our tests on six semiconductors with 4f electrons in the core, HSE06's gap was narrower than the measured one, mostly an edge of absorption, by 0.35 eV on average and by up to 0.6.", "The remaining notes are on the crystal's structure and ground state.", "Dy and Tm are calculated as trivalent, with their 4f electrons held in the core, so those moments and levels are left out. Their PAW files are pslibrary's, regenerated with an added f projector that was set by agreement with VASP.", "Tm's empty 4f level may really lie below the conduction band, and narrow the gap.", "The gap in r²SCAN+rVV10 is usually too narrow, unless a real 4f level lies inside it."], "values": {"refractive_index_at_long_wavelengths": 2.29, "electronic_permittivity": 5.24, "refractive_index_at_589_nm": 2.43, "refractive_index_at_589_nm_by_polarisation": {"perpendicular to the ab plane": 2.37, "along b": 2.46, "along a": 2.46}, "birefringence_at_long_wavelengths": 0.065, "birefringence_at_589_nm": 0.092, "abbe_number": null, "onset_of_direct_absorption_at_1_per_μm_eV": 3.31, "onset_above_band_gap_eV": 0.75, "onset_of_direct_absorption_at_10_per_μm_eV": 3.42, "direct_absorption_at_589_nm_per_μm": 0, "efficiency_of_an_ideal_solar_cell_0.5_μm_thick_by_direct_absorption_percent": 1.8}, "structure": {"cell": {"a": 7.231, "b": 4.175, "c": 8.647, "beta": 106.18}, "sites": [["Cs", "1a", 0, 0, 0], ["Cs", "1e", 0.5, 0.5, 0], ["Dy", "1f", 0, 0.5, 0.5], ["Tm", "1g", 0.5, 0, 0.5], ["Se", "2m", 0.2316, 0, 0.686], ["Se", "2n", 0.2746, 0.5, 0.3152]], "relaxed_in": "r²SCAN+rVV10", "starting_structure": "a calculated one from the Alexandria database"}, "ground_state": {"method": "r²SCAN+rVV10", "program": "our DFT code", "energy_above_hull_meV_per_atom": 2, "magnetic_order_without_4f_moments": "none"}, "notes_on_the_results": {"notes": ["Every transition is moved up by 0.48 eV, which makes the least direct gap 2.56 eV, as in HSE06. That is also its band gap.", "The transition across r²SCAN+rVV10's least direct gap, at Γ, is forbidden or nearly so: its Kane energy 2|p|²/m is under 0.01 eV. The first transition at that point whose mean Kane energy is 1 eV or more lies 0.80 eV higher.", "Direct absorption that is under 1 per μm, but can still matter in a thick piece, begins at the least direct gap of 2.56 eV.", "The polarisations' onsets lie close together: their spread, from where one reaches 1 per μm to where all do, is 0.02 eV.", "Up to 10 eV, the mean ε₂, smoothed by 0.1 eV, has peaks of 7.0 at 4.2 eV and 8.3 at 7.2 eV.", "The mean index rises by 0.1288 from 656 to 486 nm, for an Abbe number of 11.1, which doesn't count, since the crystal absorbs at or near those wavelengths.", "Sunlight (AM1.5G) offers 5.4 mA/cm² above the band gap of 2.56 eV, of which a film 500 nm thick on a mirror, with no reflection at its front, absorbs 0.9. With only the radiative loss of a perfect absorber with that gap, a film's efficiency would be 1.8%."]}, "run_times": {"this_property": ["Our DFT code, HSE06 single point with band energies (8 atoms, 48 k-points, bands at 4 k-points): 4.0 min on 16 vCPUs (Intel Xeon).", "Our DFT code, r²SCAN+rVV10 single point with independent-particle optics (8 atoms, 72 k-points, 36-point k-mesh for the optics, 107 bands, k·p interpolation between the k-points): 94 s on 4 vCPUs (Intel Xeon).", "Our DFT code, r²SCAN+rVV10 single point with independent-particle optics (8 atoms, 72 k-points, 1 k-point for the optics, 26 empty bands): 34 s on 4 vCPUs (Intel Xeon).", "Together these used 73 vCPU-minutes."]}}